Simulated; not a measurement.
{"formula": "CuSnSbSe3", "space_group": "P2_1/m", "property": "Mössbauer parameters", "of": {"nucleus": "121Sb"}, "method": {"name": "r²SCAN+rVV10", "program": "dft", "known_error": "In our tests its isomer shifts missed 16 measured ones by 0.5 mm/s on average, and its quadrupole couplings missed 83 measured ones of various elements, three of them Sb's, by 10% in the median."}, "notes": ["The parameters are for atoms at rest. Velocities are for the γ ray of 37.13 keV. The coupling is eQVzz, for the ground level's tabulated quadrupole moment Q of −543 mb (Stone, IAEA, INDC(NDS)-0833, 2021).", "The isomer shift is against InSb, from the density at the nucleus by a straight line that is fitted to the measured shifts of 16 sites. In our tests that line put InSb itself at +0.47 mm/s, and not at zero. How well it ranks similar crystals hasn't been tested.", "Spin–orbit coupling is left out, which can move the gradients at and beside Sn and Sb. In our tests it moved some heavy elements' by next to nothing, and Bi's in Bi₂Se₃ by over half.", "The remaining notes are on the crystal's structure and ground state.", "r²SCAN+rVV10 puts Cu's and Ag's filled d levels too high, so such a compound's gap is typically 0.6 to 1.1 eV too narrow, and can close."], "values": {"sites": {"Sb": {"isomer_shift_mm_per_s": -7.1, "quadrupole_coupling_mm_per_s": 1.04, "Vzz_1e21_V_per_m2": -2.38, "asymmetry": 0.78, "Vzz_axis": "at 45° to its shortest bond (to Se)"}}}, "structure": {"cell": {"a": 8.389, "b": 4.002, "c": 8.897, "beta": 100.42}, "sites": [["Cu", "2e", 0.0664, 0.25, 0.0781], ["Sn", "2e", 0.1856, 0.25, 0.7679], ["Sb", "2e", 0.6731, 0.25, 0.6396], ["Se", "2e", 0.0996, 0.25, 0.362], ["Se", "2e", 0.5833, 0.25, 0.3305], ["Se", "2e", 0.7689, 0.25, 0.986]], "relaxed_in": "r²SCAN+rVV10", "starting_structure": "a calculated one from the Alexandria database"}, "ground_state": {"method": "r²SCAN+rVV10", "program": "dft", "energy_above_hull_meV_per_atom": 76, "magnetic_order": "none"}, "notes_on_the_results": {"notes": ["By Löwdin's projections, Sb's valence shell holds 1.92 s and 2.47 p electrons, of which the p orbital along the axis of Vzz holds 0.83 electrons, and the two across it 0.82 each on average. These counts move charge from anions to cations, so they compare only between sites with like neighbours, and to about 0.03 electron. In our tests an imbalance of under 0.2 electron followed the gradient poorly. In a few test crystals an s electron was worth about −19 mm/s of shift, and a p electron +1."]}, "run_times": {"this_property": ["r²SCAN+rVV10 single point with electric field gradients (12 atoms, 150 k-points): 15 s on 16 vCPUs (AMD EPYC).", "r²SCAN+rVV10 single point (12 atoms, 150 k-points): 22 s on 16 vCPUs (AMD EPYC).", "Together these used 9.9 vCPU-minutes."]}}